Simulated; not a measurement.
{"formula": "Ca3Al3NbSi2O14", "space_group": "P321", "property": "thermal expansion", "method": {"name": "the quasi-harmonic approximation to first order (Grüneisen's relation), by finite displacements in r²SCAN", "program": "The DFT code for the forces and stresses, with our own scripts for the phonons and their sums", "known_error": "In our test of r²SCAN on 31 insulators without moments, mostly simple and all bonded in three dimensions, the mean coefficient near 300 K was typically 9% from the measured one, and nine in ten were within 20%, while the seven whose axes were compared, all uniaxial, were typically 1 × 10⁻⁶/K off along an axis and 4 at worst, which a crystal that expands more may exceed."}, "notes": ["The phonons are frozen waves at 2 special wavevectors, in supercells of up to 46 atoms, with the crystal pulled and pushed by up to 0.8%.", "The modes and the stiffness are kept as at 0 K, so above 300 K a real crystal's coefficient usually rises further than these do.", "The full quasi-harmonic approximation, which lets the crystal soften as it swells and here, as a simplification, takes each frequency as a straight line in the strain, tends to overshoot in insulators.", "The listed modes are at the volume of 0 K, and their Grüneisen parameters are for pressure from all sides. A single mode's is less sure than a group's, above all at a low frequency.", "Left out are defects, melting and other changes of phase, and any anharmonicity beyond the modes' shift with strain.", "A mean coefficient is over the directions, and at one temperature unless a range is named. The bulk moduli are Reuss's bound. Those at 0 and 300 K are the static lattice's at those temperatures' volumes, so they have only the softening that comes from swelling. The modes are grouped by frequency, and their Grüneisen parameters are weighted by heat capacity. Those, the thermal pressures and any compliances are at the volume of 0 K with zero-point motion, and the mean coefficient is the thermal pressure over three times the modulus there.", "The remaining notes are on the crystal's structure and ground state.", "In a wide-gap oxide of Ti, V, Nb, Ta, Mo or W, the gap in r²SCAN is typically 0 to 15% below the measured edge of absorption, by our tests."], "structure": {"cell": {"a": 8.011, "c": 4.911}, "sites": [["Ca", "3e", 0.4232, 0, 0], ["Al", "3f", 0.7435, 0, 0.5], ["Nb", "1a", 0, 0, 0], ["Si", "2d", "1/3", "2/3", 0.4558], ["O", "2d", "1/3", "2/3", 0.7812], ["O", "6g", 0.0905, 0.2269, 0.7579], ["O", "6g", 0.155, 0.6835, 0.3197]], "relaxed_in": "r²SCAN", "starting_structure": "a calculated one from the Materials Cloud three-dimensional crystals database, as copied in the data set Massive Atomic Diversity"}, "values": {"mean_linear_expansion_at_300_K_1e-6_per_K": 8.0, "expansion_by_axis_at_300_K_1e-6_per_K": {"a": 8.9, "b": 8.9, "c": 6.1}, "thermal_pressure_by_axis_at_300_K_MPa_per_K": {"a": 2.5, "b": 2.5, "c": 2.8}, "compliances_at_0_K_per_TPa": {"S11 + S12": 5.52, "S13": -1.81, "S33": 5.45}, "mean_linear_expansion_by_temperature_1e-6_per_K": {"100 K": 4.1, "200 K": 6.6, "300 K": 8.0, "400 K": 8.8, "500 K": 9.2, "700 K": 9.7, "1000 K": 10.0, "1300 K": 10.1}, "mean_linear_expansion_from_300_to_1000_K_1e-6_per_K": 9.4, "fully_quasi_harmonic_expansion_at_300_K_1e-6_per_K": 8.3, "mean_gruneisen_parameter_at_300_K": 1.08, "mean_frequency_by_third_of_the_modes_cm-1": {"lowest": 164, "middle": 383, "highest": 774}, "gruneisen_parameter_by_third_of_the_modes": {"lowest": 1.4, "middle": 0.9, "highest": 0.7}, "part_of_mean_expansion_by_third_of_the_modes_1e-6_per_K": {"lowest": 4.7, "middle": 2.3, "highest": 0.9}, "thermal_pressure_at_300_K_MPa_per_K": 2.6, "zero_point_swelling_percent_of_volume": 0.76, "volume_at_300_K_Å3_per_atom": 12.01, "density_at_300_K_g_per_cm3": 3.45, "static_bulk_modulus_GPa": 111, "bulk_modulus_at_0_K_GPa": 108, "bulk_modulus_at_300_K_GPa": 106, "heat_capacity_at_constant_pressure_at_300_K_J_per_K_mol_atoms": 17.3, "specific_heat_at_300_K_J_per_g_K": 0.694, "calculated_wavevectors": [{"at": "M", "percent_of_zone": 50.0, "modes_as_cm-1_and_gruneisen_parameter": [[62, 4.4], [71, 0.3], [86, 1.0], [90, 1.8], [92, 0.2], [113, 0.5], [115, 3.0], [129, 3.2], [133, 0.7], [147, 0.7], [156, 1.6], [164, 2.3], [173, 0.85], [190, -0.37], [198, 0.89], [202, 0.94], [210, 0.97], [216, 0.84], [217, 0.98], [223, 1.54], [246, 0.4], [249, 1.44], [259, 0.31], [268, 1.23], [277, 1.76], [278, 1.26], [288, 1.18], [313, 1.15], [315, 0.26], [321, 0.54], [329, 0.71], [335, 0.46], [337, 0.69], [362, 0.75], [364, 0.41], [369, 0.88], [397, 0.58], [409, 0.46], [440, 0.52], [454, 0.79], [458, 0.88], [464, 0.73], [495, 1.05], [502, 0.45], [503, 0.95], [565, 0.77], [580, 1.45], [615, 0.91], [618, 0.87], [635, 0.68], [640, 0.66], [651, 0.72], [654, 0.66], [660, 0.64], [665, 0.66], [706, 0.65], [708, 1.07], [732, 0.63], [761, 0.97], [763, 0.93], [821, 0.42], [900, 0.54], [915, 0.38], [921, 0.38], [938, 0.46], [949, 0.44], [990, 0.45], [995, 0.4], [995, 0.4]]}, {"at": "L", "percent_of_zone": 50.0, "modes_as_cm-1_and_gruneisen_parameter": [[83, 8.4], [91, 5.4], [100, 2.1], [103, 0.2], [109, 1.1], [120, 3.0], [129, 0.4], [133, 2.4], [150, 0.4], [155, 0.4], [160, 0.1], [166, 0.4], [172, 1.06], [178, 1.6], [182, 0.9], [200, 1.47], [200, 0.13], [213, -0.21], [220, 1.06], [234, 1.6], [235, 0.84], [239, 1.14], [242, 0.33], [247, 1.02], [261, 0.74], [263, 1.51], [276, 1.64], [281, 0.74], [283, 2.17], [308, 1.36], [329, 0.81], [342, 0.72], [343, 0.52], [354, 1.48], [360, 0.4], [400, 0.24], [406, 0.56], [414, 0.35], [461, 0.67], [462, 0.43], [469, 1.02], [479, 0.71], [486, 0.83], [500, 1.06], [509, 1.0], [522, 1.12], [582, 0.72], [582, 0.8], [616, 1.06], [628, 0.64], [638, 0.67], [656, 0.73], [662, 0.7], [669, 0.7], [670, 0.67], [695, 0.74], [718, 0.69], [719, 0.71], [743, 0.94], [747, 0.89], [874, 0.55], [906, 0.53], [921, 0.5], [925, 0.46], [926, 0.49], [936, 0.45], [949, 0.45], [1018, 0.32], [1026, 0.33]]}]}, "ground_state": {"method": "r²SCAN", "program": "dft", "energy_above_hull_meV_per_atom": 17, "magnetic_order": "none"}, "notes_on_the_results": {"notes": ["As a check, a set that samples the zone more coarsely (one special wavevector, in a supercell of 92 atoms) gives a mean coefficient of 8.5 × 10⁻⁶/K and a mean Grüneisen parameter of 1.15, both at 300 K. Along an axis the two sets' coefficients differ by up to 0.6 × 10⁻⁶/K. Both sets were chosen by the learned potentials PET-OMAD and PET-MAD, which give 12.3 and 8.3 × 10⁻⁶/K for the mean coefficient at 300 K, on structures that the potentials relaxed and DFT didn't.", "In the coarser set of wavevectors, the Grüneisen parameters of the groups of modes differ by up to 0.21, and their mean frequencies by up to 1%.", "Modes with a negative Grüneisen parameter cancel under 1% of what the rest adds to the mean coefficient. In the coarser set that share is 2%.", "In DFT the crystal has no imaginary mode at the wavevectors that were calculated for these numbers, near the volume that zero-point motion gives it. It is stable throughout the zone in the learned potentials PET-OMAD, PET-MAD and PET-OMat, on structures that the potentials relaxed and DFT didn't.", "A separate calculation of its harmonic spectrum, by frozen waves, found no imaginary mode at its own wavevectors."]}, "run_times": {"this_property": ["The learned potential PET-OMAD, relaxation, and quasi-harmonic phonons in supercells (23-atom unit cell): 5.7 min on 4 vCPUs (AMD EPYC).", "The learned potential PET-MAD, relaxation, and quasi-harmonic phonons in supercells (23-atom unit cell): 7.2 min on 4 vCPUs (AMD EPYC).", "The learned potential PET-OMat, relaxation, and quasi-harmonic phonons in supercells (23-atom unit cell): 5.7 min on 4 vCPUs (AMD EPYC).", "r²SCAN single point, 30 runs (23 atoms, 112 k-points): 25 to 41 s each on 4 vCPUs (Intel Xeon), summing to 14 min.", "r²SCAN single point, 332 runs: from 12 s (46 atoms, 20 k-points) to 73 s (92 atoms, 12 k-points) on 16 vCPUs, summing to 2.3 h.", "Together these used 38 vCPU-hours."]}}